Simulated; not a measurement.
{"formula": "CuCdF5", "space_group": "P-1", "property": "effective masses", "method": {"name": "r²SCAN without spin–orbit coupling or phonons, as the bare bands' conductivity masses, averaged over each edge's carriers at 300 K", "program": "The DFT code and BoltzTraP2 26.3.1"}, "notes": ["A carrier's mass is the harmonic mean over directions.", "The distance to the next band is the least at one k-point, among the states within 0.1 eV of the edge.", "The moments are held in their order, which a real crystal may have lost at 300 K. Another order, even of nearly the same energy, can halve or double a heavy mass.", "Values are capped at 50 mₑ. A heavier mass is only rough, and the interpolation's noise can make it far too light.", "The remaining notes are on the crystal's structure and ground state.", "r²SCAN can choose the wrong magnetic order, or give one to a crystal that really has none."], "caution": "Some of these results are doubtful; see the notes after them.", "structure": {"cell": {"a": 5.342, "b": 5.387, "c": 7.428, "alpha": 69.84, "beta": 69.48, "gamma": 71.9}, "sites": [["Cu", "1a", 0, 0, 0], ["Cu", "1b", 0, 0, 0.5], ["Cd", "2i", 0.4566, 0.5416, 0.2495], ["F", "2i", 0.0763, 0.9466, 0.2439], ["F", "2i", 0.2441, 0.6575, 0.9969], ["F", "2i", 0.264, 0.676, 0.5451], ["F", "2i", 0.2692, 0.1992, 0.3988], ["F", "2i", 0.2993, 0.1582, 0.8651]], "relaxed_in": "r²SCAN", "starting_structure": "a calculated one, made by putting other elements into a structure from the Materials Project or the Crystallography Open Database and relaxing it with the learned potential PET-OMat"}, "values": {"electron_mass_mₑ": 3.7, "electron_masses_by_direction_mₑ": {"at 5° from c": 1.4, "at 13° from the normal to the ac plane": 12, "normal to the bc plane": "over 50"}, "electron_density_of_states_mass_mₑ": 5.6, "effective_density_of_conduction_states_at_300_K_per_cm3": 3.3e+20, "distance_to_the_next_conduction_band_of_its_spin_eV": 0.06, "hole_mass_mₑ": 2.1, "hole_masses_by_direction_mₑ": {"at 24° from [110]": 0.93, "at 20° from [1−1−1]": 3.0, "at 11° from [1−11]": "over 50"}, "hole_density_of_states_mass_mₑ": 4.7, "effective_density_of_valence_states_at_300_K_per_cm3": 2.6e+20, "distance_to_the_next_valence_band_of_its_spin_eV": 0.22}, "ground_state": {"method": "r²SCAN", "program": "dft", "energy_above_hull_meV_per_atom": 18, "magnetic_order": "antiferromagnetic"}, "notes_on_the_results": {"notes": ["Electrons: 1.41 mₑ at 5° from c, 11.6 at 13° from the normal to the ac plane and 76 normal to the bc plane, with a harmonic mean of 3.72. Their density-of-states mass, with all bands and valleys, is 5.55 mₑ. At the edge's own wavevector, the next band of its spin lies 0.10 eV higher. Among the states within 0.1 eV of the edge, that vertical distance falls to about 0.06 eV.", "Holes: 0.93 mₑ at 24° from [110], 2.97 at 20° from [1−1−1] and 91 at 11° from [1−11], with a harmonic mean of 2.11. Their density-of-states mass, with all bands and valleys, is 4.70 mₑ. At the edge's own wavevector, the next band of its spin lies 0.52 eV lower. Among the states within 0.1 eV of the edge, that vertical distance falls to about 0.22 eV.", "The gap of these bands, 1.07 eV, is well under HSE06's, 3.06, but HSE06 can overstate the gaps of such compounds, so either may be the nearer.", "The magnetic cell is twice as large as the crystal's primitive cell. That folds the bands, so the next band can be the same one, brought from another wavevector.", "The remaining notes are on the crystal's structure and ground state.", "The crystal's relaxation began in space group C2/c with 14 atoms in the primitive cell, and didn't keep that symmetry.", "Without a U, the gap in r²SCAN of a compound with moments on an open d shell can be several times too narrow."], "on_the_method": {"known_error": "We have no test on magnets or on bands as narrow as its electrons', whose masses depend strongly on the functional, and whose real carriers often hop as small polarons."}}, "run_times": {"this_property": ["r²SCAN single point with band energies, 7 runs (28 atoms, 120 k-points, spin-polarised): from 53 s to 3.3 min (both of those: bands at 160 k-points) on 16 vCPUs, summing to 11 min.", "BoltzTraP2, band interpolation and Boltzmann transport (28 atoms, 8 bands, 614 irreducible k-points): 9 s on 4 vCPUs (AMD EPYC).", "Together these used 2.9 vCPU-hours."]}}